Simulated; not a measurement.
{"formula": "ZrTaRu2", "space_group": "Fm-3m", "property": "plasma frequency and Fermi velocity", "method": {"name": "r²SCAN", "program": "The DFT code and BoltzTraP2 26.3.1", "known_error": "In our tests on 28 metals, its plasma frequencies missed the measured ones by 13% in the median and were mostly too high, most of all in the magnets Fe and FeSn, at 1.7 and 2.6 times the measured."}, "notes": ["BoltzTraP2 interpolated the bands from 120 irreducible k-points. The sums over the Fermi surface are at 300 K, without spin–orbit coupling. The plasma frequency is Drude's, unscreened. All electrons are taken to have one mean free path λ, which isn't calculated. Correlations that make electrons heavier are left out.", "These are the figures of the magnetic order that is given, and can change much with that order."], "caution": "The crystal's structure or ground state is in some doubt; see the notes after the results.", "values": {"plasma_frequency_eV": 5.17, "rms_fermi_velocity_1e5_m_per_s": 4.63, "resistivity_times_mean_free_path_1e-16_ohm_m2": 9.61, "spin_polarisation_of_current_percent": 9}, "structure": {"cell": {"a": 6.407}, "sites": [["Zr", "4a", 0, 0, 0], ["Ta", "4b", 0.5, 0.5, 0.5], ["Ru", "8c", 0.25, 0.25, 0.25]], "relaxed_in": "r²SCAN", "starting_structure": "a calculated one from the Alexandria database"}, "ground_state": {"method": "r²SCAN", "program": "dft", "energy_above_hull_meV_per_atom": 57, "magnetic_order": "ferromagnetic", "kind_of_order_is_decided_in_this_method": false}, "notes_on_the_results": {"notes": ["The mean plasma frequency is 3.82 eV for the majority spin and 3.48 eV for the minority spin, which add in squares. In these sums the two spins have 0.59 and 0.20 states per eV and atom, with root-mean-square velocities of 3.95 and 6.23 × 10⁵ m/s. With one relaxation time, the current's spin polarisation is 9%, in favour of the majority spin.", "The remaining notes are on the crystal's structure and ground state.", "The magnetic order is undecided, since the lowest states are too close to rank with confidence. DFT often gives a metal weak moments that the real one lacks, so this one's may not be real."]}, "run_times": {"this_property": ["r²SCAN single point with band energies, 2 runs (4 atoms, 15×15×15 k-mesh, spin-polarised): 24 s (bands at 47 k-points) and 53 s (bands at 120 k-points) on 4 vCPUs (Intel Xeon).", "r²SCAN single point with band energies (4 atoms, 15×15×15 k-mesh, bands at 320 k-points, spin-polarised): 11 s on 16 vCPUs (Intel Xeon).", "BoltzTraP2, band interpolation and Boltzmann transport, 2 runs (4 atoms, 9 bands): 15 s (47 irreducible k-points) and 16 s (120 irreducible k-points) on 4 vCPUs (AMD EPYC).", "Together these used 10 vCPU-minutes."]}}